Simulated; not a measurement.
{"formula": "Te3Se", "space_group": "Pmmn", "property": "plasma frequency and Fermi velocity", "method": {"name": "r²SCAN+rVV10", "program": "The DFT code and BoltzTraP2 26.3.1", "known_error": "In our tests on 28 metals, its plasma frequencies missed the measured ones by 13% in the median and were mostly too high, most of all in the magnets Fe and FeSn, at 1.7 and 2.6 times the measured."}, "notes": ["BoltzTraP2 interpolated the bands from 2496 irreducible k-points. The sums over the Fermi surface are at 300 K, without spin–orbit coupling. The plasma frequency is Drude's, unscreened. All electrons are taken to have one mean free path λ, which isn't calculated. Correlations that make electrons heavier are left out."], "structure": {"origin_choice": 2, "cell": {"a": 8.168, "b": 11.864, "c": 7.519}, "sites": [["Te", "2a", 0.25, 0.25, 0.0147], ["Te", "4e", 0.25, 0.5937, 0.3503], ["Te", "4f", 0.0039, 0.25, 0.4861], ["Te", "8g", 0.0025, 0.5798, 0.8315], ["Se", "2b", 0.25, 0.75, 0.0846], ["Se", "4e", 0.25, 0.0459, 0.6775]], "relaxed_in": "r²SCAN+rVV10", "starting_structure": "a calculated one from the Alexandria database"}, "values": {"plasma_frequency_eV": 2.12, "rms_fermi_velocity_1e5_m_per_s": 4.67, "resistivity_times_mean_free_path_1e-16_ohm_m2": 55.2, "lowest_plasma_frequency_eV": 1.65, "highest_plasma_frequency_eV": 2.49, "resistivity_times_mean_free_path_along_best_axis_1e-16_ohm_m2": 41.3, "resistivity_times_mean_free_path_along_worst_axis_1e-16_ohm_m2": 82.5}, "ground_state": {"method": "r²SCAN+rVV10", "program": "dft", "energy_above_hull_meV_per_atom": 117, "magnetic_order": "none"}, "notes_on_the_results": {"notes": ["The plasma frequency is 2.49 eV along b, 2.14 along c and 1.65 along a, with a root mean square of 2.12. On their own k-mesh, these sums have 0.24 states per eV and atom at the Fermi level.", "The resistivity times λ is 41.3 × 10⁻¹⁶ Ω m² along b, 55.3 along c and 82.5 along a, with a harmonic mean of 55.2.", "The remaining notes are on the crystal's structure and ground state.", "Spin–orbit coupling takes the ground state's density of states at the Fermi level from 0.24 to 0.31 per eV per atom."]}, "run_times": {"this_property": ["r²SCAN+rVV10 single point with band energies, 13 runs (24 atoms, 72 k-points): from 41 s (bands at 66 k-points) to 6.4 min (bands at 832 k-points) on 16 vCPUs, summing to 41 min.", "BoltzTraP2, band interpolation and Boltzmann transport, 6 runs (24 atoms): from 2 s (8 bands, 30 irreducible k-points) to 59 s (10 bands, 2,496 irreducible k-points) on 4 vCPUs (AMD EPYC), summing to 76 s.", "Together these used 11 vCPU-hours."]}}